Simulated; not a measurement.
{"formula": "SrV6O11", "space_group": "P2_1/m", "property": "orbital make-up of the electronic states", "method": {"name": "r²SCAN+U (U = 1 eV on V), with Löwdin's projections of the states", "program": "our DFT code", "known_error": "In our tests on eleven compounds of Cr to Ni, VASP's U, which acts on other orbitals than our DFT code's, gave the d states 1 to 9 points more of the valence edge, in one made the lowest empty state another band's, and moved the d states' centre up by up to 0.4 eV and the anion's p down by up to 0.6 in the five where those were compared, while another choice of orbitals often changes a share by 10 to 60% of itself."}, "notes": ["Our DFT code projects the states on free atoms' orbitals, made orthogonal by Löwdin's method, and our own script averages over energy, so counts and shares are approximate.", "A shell's centre is the mean energy of the middle 80% of its filled states, over all its element's atoms, and its marks are the means around their 10% and 90% points. Its count includes its share of the bonds, so a formally empty shell has one too.", "What a shell has below the lowest energy that is counted, as in the 2s bands of N, O and F, is left out, so its count can be short.", "Energies are from the valence-band top, and states are counted down to −12 eV. A shell may have gaps between its marks, so its centre is a mean and needn't be a level. Weight in a distant band can pull a mark far out, and the centre too.", "The U lowers the filled states of the shell that it acts on and raises the empty ones, so these figures depend on its size.", "The shares of the highest filled and the lowest empty state are means over any states that are degenerate with them. Those within 0.3 eV can differ, since a flatter band nearby can outweigh that state.", "The rest of the states lies in shells that aren't named, such as most elements' outer s, or in no orbital, as between the atoms. Most metals' empty p shells aren't projected on, so their neighbours' counts and shares take in part of that weight.", "The empty d shell of Sr is projected on for the shares, and not for the counts.", "The d shell of Sr is wide enough to take in part of the neighbours' states, so its weight in the filled states can be too high.", "The remaining notes are on the crystal's structure and ground state.", "The crystal's structure is within 0.1 Å of space group P6_3/mmc.", "In our tests on oxides, the gap in r²SCAN with a U missed measured ones by 0.5 eV on average, and was about as often too wide as too narrow.", "r²SCAN+U can choose the wrong magnetic order, or give one to a crystal that really has none.", "With a U, an order of the d orbitals can distort a crystal far more than it really does."], "caution": "The crystal's structure or ground state is in some doubt; see the notes after the results.", "values": {"filled_shells": {"V 3d": {"electrons_per_atom": 3.1, "centre_eV": -3.25, "lower_mark_eV": -6.5, "upper_mark_eV": -0.4}, "O 2p": {"electrons_per_atom": 5.0, "centre_eV": -4.74, "lower_mark_eV": -6.6, "upper_mark_eV": -2.9}}, "shares_within_0.3_eV_of_the_valence_band_top_percent": {"V 3d": 74, "O 2p": 24, "the rest": 2}, "shares_within_0.3_eV_of_the_conduction_band_bottom_percent": {"V 3d": 82, "O 2p": 15, "the rest": 2}, "shares_of_the_highest_filled_state_percent": {"V 3d": 74, "O 2p": 24, "the rest": 2}, "shares_of_the_lowest_empty_state_percent": {"V 3d": 82, "O 2p": 15, "the rest": 3}, "other_spins_edge_below_the_valence_band_top_eV": 0.16, "other_spins_edge_above_the_conduction_band_bottom_eV": 0.73, "top_and_bottom_have_opposite_spins": false}, "structure": {"cell": {"a": 5.759, "b": 13.02, "c": 5.851, "beta": 119.4}, "sites": [["Sr", "2e", 0.1686, 0.25, 0.834], ["V", "2a", 0, 0, 0], ["V", "2b", 0.5, 0, 0], ["V", "2c", 0, 0, 0.5], ["V", "2e", 0.8312, 0.25, 0.1634], ["V", "4f", 0.4956, 0.6444, 0.4942], ["O", "2e", 0.1934, 0.25, 0.3507], ["O", "2e", 0.6495, 0.25, 0.3518], ["O", "2e", 0.6551, 0.25, 0.8197], ["O", "4f", 0.1505, 0.5827, 0.3234], ["O", "4f", 0.1751, 0.5914, 0.8374], ["O", "4f", 0.3285, 0.0814, 0.6762], ["O", "4f", 0.3314, 0.0804, 0.1473]], "relaxed_in": "r²SCAN+U (U = 1 eV on V)", "starting_structure": "a calculated one from the Materials Project"}, "ground_state": {"method": "r²SCAN+U", "program": "our DFT code", "energy_above_hull_meV_per_atom": 4, "magnetic_order": "ferrimagnetic"}, "notes_on_the_results": {"notes": ["The remaining notes are on the crystal's structure and ground state.", "The crystal's relaxation began in space group P6_3/mmc with 36 atoms in the primitive cell, and didn't keep that symmetry.", "Learned potentials relaxed some other structures of this formula and put them higher, and DFT didn't calculate them, so one may still be lower.", "The electrons with a U may settle in several states, and this is the lowest that a search found in this cell."]}, "run_times": {"this_property": ["Our DFT code, r²SCAN+U single point with density of states, 2 runs (36 atoms, 108 k-points, 605-point k-mesh for the density of states, spin-polarised): 2.5 to 6.3 min each on 16 vCPUs (AMD EPYC).", "Of these, the runs added for the analysis of the shells used 1.7 vCPU-hours.", "Of these, the runs added for the analysis of the band edges used 41 vCPU-minutes."]}}